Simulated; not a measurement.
{"formula": "Sc4Co5Al", "space_group": "P4/mmm", "property": "altermagnetism and spin splitting", "method": {"name": "r²SCAN", "program": "dft", "known_error": "Its classing of a given order agreed with a second analysis for all 137 antiferromagnets in our tests, so it is as sure as the calculated order and structure."}, "notes": ["The remaining notes are on the crystal's structure and ground state.", "r²SCAN puts the magnetic metals Cr, Fe and Co too low in energy beside many of their compounds, so one that has been made can seem unstable, most of all where that element is among its competing phases.", "r²SCAN can give a metal moments that are too large, or that the real one lacks, and can choose the wrong order."], "values": {"is_altermagnet": false, "largest_spin_moment_within_a_sphere_μB": 1.12}, "structure": {"cell": {"a": 3.112, "c": 15.163}, "sites": [["Sc", "2g", 0, 0, 0.1029], ["Sc", "2g", 0, 0, 0.3085], ["Co", "1c", 0.5, 0.5, 0], ["Co", "2h", 0.5, 0.5, 0.2052], ["Co", "2h", 0.5, 0.5, 0.4141], ["Al", "1b", 0, 0, 0.5]], "relaxed_in": "r²SCAN", "starting_structure": "a calculated one from the Alexandria database"}, "ground_state": {"method": "r²SCAN", "program": "dft", "energy_above_hull_meV_per_atom": 36, "magnetic_order": "antiferromagnetic"}, "notes_on_the_results": {"notes": ["In the calculated order, spins are opposed in all of the Co3–Co3 pairs at 2.61 Å and in none of the Co1–Co1 pairs at 3.11 Å. An element's sites are numbered as they come in the structure. The real crystal's pattern can be another.", "It isn't an altermagnet, since a translation takes one spin's atoms to the other's, which makes the two spins' bands the same at every k-point. None of the orders that were searched is one."]}}